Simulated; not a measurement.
{"formula": "Y6MnAl2", "space_group": "P-62m", "property": "relaxed structure and formation energy", "method": {"name": "r²SCAN", "program": "dft", "known_error": "On magnetic metals in our tests, it missed measured formation enthalpies by 0.08 eV per atom and volumes by 2% on average. Its competing phases and elements may have used any of our builds. Put on one zero, their energies agreed within 0.13 meV per atom in nine of ten, but about one magnetic run in fifty ended in another state."}, "notes": ["A learned potential took the relaxation's first steps, and DFT finished it. No distortion of lower symmetry was looked for, except any that an order of spins or orbitals brings, so the crystal may be unstable against one.", "The hull is built from a list of measured and predicted phases of these elements, in the same method. Most of those were relaxed by a learned potential and then loosely by DFT, which in a few left the potential's cell as it was.", "In our tests the cohesive energies of 22 transition metals missed by 0.4 eV per atom on average, and a compound carries its elements' errors in proportion.", "The states at the Fermi level are averaged over about 0.1 eV.", "A label such as Y1 counts that element's sites, in the structure's order.", "The formation energy is relative to hcp Y (ferromagnetic in r²SCAN, unlike the real metal; the moments lower that metal by about 40 meV per Y atom), antiferromagnetic δ-Mn (lower in r²SCAN than its usual form) and fcc Al.", "Our list of phases has no other structure of this formula, so none was compared.", "r²SCAN can give a metal moments that are too large, or that the real one lacks, and can choose the wrong order."], "structure": {"cell": {"a": 8.586, "c": 3.896}, "sites": [["Y", "3f", 0.4009, 0, 0], ["Y", "3g", 0.7421, 0, 0.5], ["Mn", "1a", 0, 0, 0], ["Al", "2d", "1/3", "2/3", 0.5]], "relaxed_in": "r²SCAN", "before_relaxation": {"source": "a calculated one from the Alexandria database", "space_group": "P-62m", "cell": {"a": 8.399, "c": 3.958}, "sites": [["Y", "3f", 0.3987, 0, 0], ["Y", "3g", 0.7512, 0, 0.5], ["Mn", "1a", 0, 0, 0], ["Al", "2d", "1/3", "2/3", 0.5]]}}, "values": {"formation_energy_eV_per_atom": -0.201, "energy_above_hull_meV_per_atom": 38, "cohesive_energy_eV_per_atom": 4.11, "band_gap_eV": 0.0, "states_at_fermi_level_per_eV_per_atom": 0.59, "unenhanced_sommerfeld_coefficient_mJ_per_K2_per_mol_of_atoms": 1.39, "density_g_per_cm3": 4.29, "volume_Å3_per_atom": 27.64, "magnetic_order": "ferrimagnetic", "kind_of_order_is_decided_in_this_method": true, "net_moment_μB_per_formula_unit": 0.38, "dimensions_of_bonding": 3, "is_polar": false, "nearest_neighbours_Å": {"Y–Mn": 2.95, "Y–Al": 3.23}, "neighbours": {"Y1": "4 Al at 3.27 Å, 1 Mn at 3.44 Å and 8 Y (2 at 3.52, 4 at 3.60 and 2 at 3.90 Å)", "Y2": "2 Mn at 2.95 Å, 2 Al at 3.23 Å and 6 Y (2 at 3.52 and 4 at 3.60 Å)", "Mn": "9 Y (6 at 2.95 and 3 at 3.44 Å)", "Al": "9 Y (3 at 3.23 and 6 at 3.27 Å)"}, "shortest_distances_of_other_pairs_Å": {"Mn–Mn": 3.9, "Al–Al": 3.9}, "lowest_mixture_of_other_formulas": [{"formula": "Y2Al", "space_group": "Pnma", "share_of_atoms": 0.333, "formation_energy_eV_per_atom": -0.336, "structure_is_from": "the Materials Project"}, {"formula": "YMnAl", "space_group": "Imma", "share_of_atoms": 0.333, "formation_energy_eV_per_atom": -0.382, "structure_is_from": "the Materials Project"}, {"formula": "Y", "share_of_atoms": 0.333}], "energy_above_that_mixture_meV_per_atom": 38}, "run_times": {"relaxation_and_ground_state": ["The learned potential PET-OMat, first guess at the structure, which DFT may not use (9 atoms): 13 s on 4 vCPUs (AMD EPYC).", "r²SCAN single point, 2 runs (9 atoms, spin-polarised): 34 s (54 k-points) and 59 s (250 k-points, light settings) on 4 vCPUs (AMD EPYC).", "r²SCAN relaxation, 2 runs (spin-polarised): 14 s (9 atoms, 250 k-points, 6 steps) and 43 s (18 atoms, 84 k-points, 4 steps) on 16 vCPUs (AMD EPYC).", "r²SCAN single point, 4 runs (9 atoms, spin-polarised): from 28 s (250 k-points, light settings) to 50 s (468 k-points) on 4 vCPUs (AMD EPYC), summing to 2.6 min.", "r²SCAN single point, 5 runs (spin-polarised): from 30 s (18 atoms, 180 k-points, light settings) to 76 s (36 atoms, 120 k-points, light settings) on 16 vCPUs (AMD EPYC), summing to 3.7 min.", "r²SCAN single point with band energies (9 atoms, 468 k-points, bands at 108 k-points, spin-polarised): 20 s on 16 vCPUs (AMD EPYC).", "Together these used 98 vCPU-minutes."]}}